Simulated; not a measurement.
{"formula": "ScPt", "space_group": "Pm-3m", "property": "relaxed structure and ground state", "method": {"name": "PBE+D3", "program": "dft", "in_general": "The crystal is relaxed with density functional theory in a plane-wave PAW code, using PBE+D3, with spin. That is PBE, a GGA functional, with the D3(BJ) correction for dispersion forces. DFT starts from a learned potential's guess (PET-MAD or PET-OMat) where that lies near the starting structure, and from the starting structure too where the guess goes far. A few collinear magnetic orders are tried wherever a moment survives, and the relaxation keeps the starting symmetry unless such an order lowers it. All this is at 0 K, for perfectly ordered crystals, without zero-point energy, spin–orbit coupling or a Hubbard U."}, "values": {"volume_Å3_per_atom": 17.32, "density_g_per_cm3": 11.5, "formation_energy_eV_per_atom": -1.235, "band_gap_eV": 0.0, "magnetic_order": "none"}, "structure": {"cell": {"a": 3.26}, "sites": [["Sc", "1a", 0, 0, 0], ["Pt", "1b", 0.5, 0.5, 0.5]], "relaxed_in": "PBE+D3", "starting_structure": "a measured one from the Crystallography Open Database", "before_relaxation": {"space_group": "Pm-3m", "cell": {"a": 3.268}, "sites": [["Sc", "1a", 0, 0, 0], ["Pt", "1b", 0.5, 0.5, 0.5]]}}, "measured": ["Measured at an unlisted temperature: a = 3.268 Å (Physical Review, Section A 137, 119, 1965; COD 1523662). The relaxed volume is 0.7% smaller."], "notes_on_the_results": {"notes": ["Relaxed ScPt: space group Pm-3m, 2 atoms in the primitive cell, 17.32 Å³ per atom, 11.50 g/cm³", "Neighbours: Sc has 8 Pt at 2.82 Å and 6 Sc at 3.26 Å. Pt has 8 Sc at 2.82 Å and 6 Pt at 3.26 Å.", "Formation energy: −1.235 eV per atom, from hcp Sc (space group P6_3/mmc) and fcc Pt (space group Fm-3m).", "Magnetism: no moments. No lower state came from starting with parallel spins.", "Band gap (PBE+D3): none, so it is a metal. The density of states at the Fermi level, averaged over about 0.1 eV, is 0.63 per eV per atom."]}, "run_times": {"this_calculation": ["PBE+D3 single point, 4 runs (2 atoms): from 4 s (256 k-points, spin-polarised) to 5 s (1,458 k-points, spin-polarised, light settings) on 4 vCPUs (Intel Xeon), summing to 17 s.", "PBE+D3 relaxation, 2 runs (2 atoms): 6 s (2,916 k-points, 5 steps) and 9 s (6,912 k-points, 4 steps) on 4 vCPUs (Intel Xeon).", "PBE+D3 single point with band energies (2 atoms, 1,372 k-points, bands at 204 k-points): 5 s on 4 vCPUs (Intel Xeon).", "s-dftd3, D3 dispersion energies at several volumes (2 atoms): 1 s on 4 vCPUs (AMD EPYC).", "Together these used 2.5 vCPU-minutes."]}}